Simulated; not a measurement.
{"formula": "CuGeAsS", "space_group": "R3m", "property": "dielectric response", "method": {"name": "r²SCAN perturbation theory, at 0 K", "program": "dft", "known_error": "In our tests against measurements, in r²SCAN, electronic permittivities were typically 5% off (81 crystals)."}, "notes": ["HSE06, or a U, can also open a gap in a crystal that is really a metal, and an insulator's response then doesn't apply to it.", "The remaining notes are on the crystal's structure and ground state.", "r²SCAN puts Cu's and Ag's filled d levels too high, so such a compound's gap is typically 0.6 to 1.1 eV too narrow, and can close."], "caution": "Some of these results are doubtful; see the notes after them.", "structure": {"cell": {"a": 3.843, "c": 18.811}, "sites": [["Cu", "3a", 0, 0, 0], ["Ge", "3a", 0, 0, 0.4823], ["As", "3a", 0, 0, 0.8728], ["S", "3a", 0, 0, 0.3642]], "relaxed_in": "r²SCAN", "starting_structure": "a calculated one from the Alexandria database"}, "values": {"static_permittivity": null, "electronic_permittivity": null, "ionic_permittivity": null, "refractive_index": null, "principal_refractive_indices": null, "birefringence": null, "reflectance_below_the_gap": null, "electronic_polarisability_Å3_per_formula_unit": null, "static_permittivity_tensor": null, "electronic_permittivity_tensor": null, "born_charges_e": null, "infrared_active_frequencies_cm-1": null, "permittivity_that_each_adds": null, "other_optical_frequencies_cm-1": null, "highest_polar_longitudinal_frequency_cm-1": null}, "ground_state": {"method": "r²SCAN", "program": "dft", "energy_above_hull_meV_per_atom": 0, "magnetic_order": "none"}, "notes_on_the_results": {"notes": ["No permittivity is given. In r²SCAN the crystal has no gap, so it screens a steady field completely.", "The crystal has no gap in r²SCAN, and a separate run found one of 0.39 eV in HSE06."]}}